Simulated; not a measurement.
{"formula": "Y3BiO7", "space_group": "P-1", "property": "point defect", "of": {"defect": "F on O's site", "site": ["O", "2i", 0.4545, 0.3624, 0.6555]}, "method": {"name": "r²SCAN supercell at one k-point, searched from several starting structures in PBEsol, corrected for its size, and set against HSE06's band edges", "program": "VASP 6.6.1, with our DFT code for the band edges and the permittivity, and pydefect 0.10.1 for the correction"}, "notes": ["Only the nearest neighbours are listed, so longer bonds may be left out. In such a compound of Bi, HSE06's gap may be too wide as well as too narrow, and the levels' depths err with it. The edges' error also passes into the formation energies of charged states, and of those with a shallow or localised carrier.", "The remaining notes are on the crystal's structure and ground state.", "The gap in r²SCAN is typically 20 to 30% too narrow, by our tests."], "caution": "Some of these results are doubtful; see the notes after them.", "structure": {"cell": {"a": 6.497, "b": 6.488, "c": 7.643, "alpha": 73.1, "beta": 89.69, "gamma": 81.3}, "sites": [["Y", "2i", 0.2651, 0.4768, 0.3869], ["Y", "2i", 0.271, 0.4629, 0.8827], ["Y", "2i", 0.462, 0.9944, 0.2516], ["Bi", "1a", 0, 0, 0], ["Bi", "1b", 0, 0, 0.5], ["O", "2i", 0.0672, 0.6517, 0.6206], ["O", "2i", 0.0741, 0.6708, 0.0366], ["O", "2i", 0.1209, 0.9013, 0.2754], ["O", "2i", 0.2964, 0.0712, 0.5145], ["O", "2i", 0.2996, 0.0759, 0.9517], ["O", "2i", 0.4436, 0.3515, 0.1671], ["O", "2i", 0.4545, 0.3624, 0.6555]], "relaxed_in": "r²SCAN", "starting_structure": "a guess, made by putting other elements into another crystal's structure, and relaxing or resizing it with learned potentials"}, "values": {"host_band_gap_eV": 3.05, "stable_charges": null, "transition_levels": [{"charges": "+1/0", "above_valence_band_eV": null, "below_conduction_band_eV": null}], "formation_energy_with_fermi_level_at_valence_band_top_eV": {"+1": -1.69, "0": null}, "formation_energy_with_fermi_level_in_mid_gap_eV": -0.16, "growth_for_these_energies": {"chemical_potentials_from_elements_at_0_K_eV": {"F": -3.26, "O": -0.62}, "in_equilibrium_with": ["solid Y₂O₃ from the Materials Project", "solid Y₃Bi₅O₁₂ (structure by analogy)", "solid YOF from the Materials Project"]}}, "ground_state": {"method": "r²SCAN", "program": "our DFT code", "energy_above_hull_meV_per_atom": 0, "magnetic_order": "none"}, "notes_on_the_results": {"notes": ["Charges from +1 to −1 were calculated, in a supercell of 66 atoms whose images lie 9.9 Å apart. There, at one mean-value k-point, away from Γ, VASP relaxed 13 defect structures with PBEsol, and then, with r²SCAN, the best at each charge that the defect held. A relaxation stops, often at its first step in the second functional, once it is predicted to gain under 4 meV more in the first or 8 meV in the second, and that gain is counted. One that runs out of steps may have up to 50 meV left. The size correction (after Kumagai and Oba) uses a static permittivity of 15 to 21 by axis. Of three sites it is on the one that is lowest at a charge of +1, by 0.34 and 0.71 eV in PBEsol. Its other charges were started only there, and on another site its levels may differ. Of the seven sites that O has, only three were calculated.", "Aligned by the mean electrostatic potential, HSE06's valence-band top lies 0.74 eV below r²SCAN's, and its conduction-band bottom 0.25 eV above r²SCAN's, whose gap is 2.05 eV with the supercell's settings. These values leave out spin–orbit coupling, which widens the ground state's gap by 0.04 eV. Unless it is said below, a deep level stays put while those edges move, so its depth changes by that edge's shift.", "The level (+1/0) isn't settled: at a charge of 0, the search for a trapped electron found only one that has at most a quarter of its orbital on any one atom, and whose depth this method can't give. Such a carrier can still be a small polaron that one atom shares with its neighbours. By r²SCAN or r²SCAN+rVV10, with the self-interaction taken out, most that we examined had over two thirds of their orbital on seven atoms.", "At a charge of +1, it has 4 Y at 2.27 to 2.53 Å and 4 O at 2.58 to 2.70 Å, where O had 4 Y at 2.20 to 2.29 Å and 4 O at 2.65 to 2.77 Å. At a charge of −1, it has 4 Y at 2.26 to 2.75 Å and 4 O at 2.61 to 2.67 Å, where O had 4 Y at 2.20 to 2.29 Å and 4 O at 2.65 to 2.77 Å.", "By these energies the crystal can't form from O₂ at 1000 K and 1 bar (−1.10 eV for O), so the growth that needs the least of that gas is taken, whether or not it is the best.", "These further numbers aren't settled. A state at a charge of 0 isn't counted, since a carrier might trap itself more deeply. If it is counted, then by r²SCAN's own states, at +1, 0 and −1, the metastable (+1/0) lies 0.70 eV below the conduction-band bottom. At a charge of 0 the search for a trapped electron found one that is bound by 0.84 eV, but only 22% of it lies on its leading atom. The distortion that traps the electron costs 0.90 eV, so that its light would peak at 1.31 eV.", "At a charge of −1, but for the move of the conduction-band bottom to HSE06's, electrons are bound hardly more deeply than in the perfect crystal, if at all, and may lie on the host. So that charge isn't counted. Whether a charge more negative than 0 is stable isn't known, since that turns on an energy that this method can't give.", "These numbers aren't settled, and are only for information. The charges that came out stable are +1 and −1. With the Fermi level at the valence-band top, the formation energy came out at 1.33 eV or less at a charge of 0 and 2.69 eV at −1. A bound isn't a run's energy, but that of the next charge with a weakly bound carrier added. Counted from the valence-band top, the runs put the level (+1/−1) at 2.19 eV.", "With the Fermi level less than 1.69 eV above the valence-band top its energy is below zero, so it would form until it had pushed the Fermi level back.", "The remaining notes are on the crystal's structure and ground state.", "Learned potentials relaxed some other structures of this formula and put them higher, and DFT didn't calculate them, so one may still be lower."], "on_the_method": {"known_error": "Twenty donors' levels were 0.15 eV from measured ones on average, but the seven deeper than 0.1 eV were 0.4 off and the worst 1.4; formation energies were 0.5 eV off for Schottky and Frenkel pairs, nearly all in halides, and a like calculation of neutral oxygen vacancies was 0.8 eV off."}}, "run_times": {"this_property": ["Our DFT code, r²SCAN single point (22 atoms, 36 k-points): 11 s on 4 vCPUs (AMD EPYC).", "Our DFT code, HSE06 single point with band energies (22 atoms, 36 k-points, bands at 1 k-point): 3.3 min on 16 vCPUs (AMD EPYC).", "Our DFT code, r²SCAN single point with band energies (22 atoms, 75 k-points, bands at 4 k-points): 8 s on 16 vCPUs (AMD EPYC).", "Our DFT code, r²SCAN DFPT Γ-point phonons, permittivity and Born charges with their ground state (22 atoms, 60 k-points, further k-points of its own for the field's response): 93 s on 16 vCPUs (AMD EPYC).", "pydefect, finite-size charge corrections, 20 runs: 2 to 4 s each on 4 vCPUs, summing to 52 s.", "Its runs, timed or not, include those on the perfect crystal, and any on an element, but not those behind its hull of competing phases."]}}